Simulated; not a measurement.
{"formula": "Y4Au3Zn", "space_group": "Pmm2", "property": "Mössbauer parameters", "of": {"nucleus": "197Au"}, "method": {"name": "r²SCAN", "program": "dft", "known_error": "Those of linear gold(I) were 11 to 38% too small, and those of square-planar gold(III) up to 1.9 mm/s off, most of all where the measured one is near zero."}, "notes": ["Spin–orbit coupling is left out, which can move the gradients at and beside Au. In our tests it moved some heavy elements' by next to nothing, and Bi's in Bi₂Se₃ by over half.", "The line was fitted to shifts from −1.47 to +2.45 mm/s, so one outside that range may be further off."], "values": {"sites": {"Au1": {"isomer_shift_mm_per_s": null, "quadrupole_splitting_mm_per_s": 2.46, "Vzz_1e21_V_per_m2": 23.1, "asymmetry": 0.15, "Vzz_axis": "along a"}, "Au2": {"isomer_shift_mm_per_s": null, "quadrupole_splitting_mm_per_s": 2.43, "Vzz_1e21_V_per_m2": 22.9, "asymmetry": 0.09, "Vzz_axis": "along a"}, "Au3": {"isomer_shift_mm_per_s": null, "quadrupole_splitting_mm_per_s": 3.27, "Vzz_1e21_V_per_m2": 30.7, "asymmetry": 0.16, "Vzz_axis": "along a"}}}, "structure": {"cell": {"a": 3.734, "b": 4.602, "c": 11.041}, "sites": [["Y", "1a", 0, 0, 0], ["Y", "1b", 0, 0.5, 0.2811], ["Y", "1c", 0.5, 0, 0.5], ["Y", "1d", 0.5, 0.5, 0.7775], ["Au", "1a", 0, 0, 0.7269], ["Au", "1b", 0, 0.5, 0.5522], ["Au", "1c", 0.5, 0, 0.2176], ["Zn", "1d", 0.5, 0.5, 0.0605]], "relaxed_in": "r²SCAN", "starting_structure": "a calculated one from the Alexandria database"}, "ground_state": {"method": "r²SCAN", "program": "dft", "energy_above_hull_meV_per_atom": 15, "magnetic_order": "none"}, "notes_on_the_results": {"notes": ["The parameters are for atoms at rest. Velocities are for the γ ray of 77.3 keV. The splitting has the sign of eQVzz, for the ground level's tabulated quadrupole moment Q of +547 mb (Stone, IAEA, INDC(NDS)-0833, 2021). A site's number counts its element's sites in the structure's order.", "At Au1 the isomer shift comes out as +6.58 mm/s.", "At Au2 the isomer shift comes out as +6.61 mm/s.", "At Au3 the isomer shift comes out as +6.41 mm/s.", "By Löwdin's projections in the DFT code, Au1's d orbitals hold 9.57 electrons, and dxy + dx²−y² − (dxz + dyz)/2 − dz² is −0.03, with z along the axis of Vzz; Au2's d orbitals hold 9.57 electrons, and dxy + dx²−y² − (dxz + dyz)/2 − dz² is −0.03, with z along the axis of Vzz; Au3's d orbitals hold 9.57 electrons, and dxy + dx²−y² − (dxz + dyz)/2 − dz² is −0.02, with z along the axis of Vzz. These counts move charge from anions to cations, so they compare only between sites with like neighbours, and to about 0.03 electron. A positive imbalance makes Vzz more positive, but uneven p orbitals, which aren't counted, often outweigh it.", "The isomer shift is against a source in Pt, from the density at the nucleus by a straight line that is fitted to the measured shifts of 12 sites. It misses those by nearly a fifth of their range, so the shift isn't given as a value."]}, "run_times": {"this_property": ["r²SCAN single point with electric field gradients (8 atoms, 2,080 k-points): 4.0 min on 4 vCPUs (Intel Xeon).", "r²SCAN single point with electric field gradients on a coarser k-mesh as a check (8 atoms, 960 k-points): 1.7 min on 4 vCPUs (Intel Xeon).", "r²SCAN single point (8 atoms, 480 k-points): 51 s on 4 vCPUs (AMD EPYC).", "Together these used 26 vCPU-minutes."]}}